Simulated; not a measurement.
{"formula": "Rb6ThF12", "space_group": "R-3", "property": "band gap", "method": {"name": "HSE06, without phonons or spin–orbit coupling", "program": "dft", "known_error": "In our tests HSE06 and r²SCAN disagreed on which magnets are half-metals, as on Co₂MnSi and Co₂FeSi, and we have no test of one spin's gap against measurement."}, "notes": ["HSE06 exaggerates a metal's splitting of the spins, and can make a half-metal of one that really has no such gap, or no moments.", "The calculation keeps the crystal's symmetry, so it could miss a gap that needs orbitals or charges to order, or atoms to pair.", "The remaining notes are on the crystal's structure and ground state.", "r²SCAN can give a metal moments that are too large, or that the real one lacks, and can choose the wrong order."], "caution": "The crystal's structure or ground state is in some doubt; see the notes after the results.", "values": {"band_gap_eV": 0.0, "gap_of_one_spin_eV": 8.32, "sizes_of_the_largest_moments_within_atomic_spheres_μB": {"F": 0.34}}, "structure": {"cell": {"a": 11.891, "c": 10.806}, "sites": [["Rb", "18f", 0.0708, 0.2646, 0.6443], ["Th", "3a", 0, 0, 0], ["F", "18f", 0.0459, 0.1789, 0.893], ["F", "18f", 0.0691, 0.2505, 0.3832]], "relaxed_in": "r²SCAN", "starting_structure": "a calculated one from the Alexandria database"}, "ground_state": {"method": "r²SCAN", "program": "dft", "energy_above_hull_meV_per_atom": 111, "band_gap_eV": 0.0, "band_gap_with_spin_orbit_eV": 0.0, "magnetic_order": "ferromagnetic", "kind_of_order_is_decided_in_this_method": false}, "notes_on_the_results": {"notes": ["The bands touch, cross or nearly do, so any gap is under 0.05 eV.", "The band edges aren't followed once the gap has closed, so how far the bands overlap or have crossed is unknown.", "It is a half-metal in HSE06: the majority spin has a gap of 8.32 eV, with the Fermi level about 2.7 eV above the gap's lower edge.", "In r²SCAN it is a half-metal too.", "The remaining notes are on the crystal's structure and ground state.", "The magnetic order is undecided, since the lowest states are too close to rank with confidence.", "The ground state's Fermi level lies less than 0.1 eV above a gap of about 1.1 eV, with 1 electron between them for every 19 atoms, and less than 0.1 eV below a gap of about 5.5 eV, with 2 holes between them for every 19 atoms. The crystal's carriers and moments are those of holes in its anions' p bands. A functional without exact exchange spreads such holes too far, and so can a hybrid on the same symmetric structure. A real crystal would probably trap them, on single anions or in bonds between two, and not be a magnetic metal."]}, "run_times": {"this_property": ["HSE06 single point with band energies (19 atoms, 54 k-points, bands at 6 k-points, spin-polarised): 2.5 min on 16 vCPUs (Intel Xeon)."]}}